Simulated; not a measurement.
{"formula": "MgRh6As4", "space_group": "P-6m2", "property": "surface energy and work function", "of": {"face": "(1 0 -1 1)", "terminations": ["half a plane of Rh, with Mg at 0.22 Å beneath it as cut", "half a plane of Rh, with As at 0.18 Å beneath it as cut"]}, "method": {"name": "r²SCAN on a slab", "program": "dft", "known_error": "In our r²SCAN tests, work functions were 0.2 eV too low on average and up to 0.7 (37 faces of 16 crystals), and five elements' mean surface energies within 21% of measurement; compounds' are untested."}, "notes": ["The surface stress is rough: in our test on one face of a metal, it went from 0.8 to 1.9 N/m with the mesh and the thickness.", "The cut leaves half of one plane on each side, and a face that ends in a whole plane can have very different values.", "The cut breaks 17.9 Rh–As (2.53 to 2.54 Å), 17.0 Rh–Rh (2.89 to 3.05 Å), 5.7 Mg–As (2.97 Å) and 5.7 Mg–Rh (3.04 Å) bonds per nm², for the two new faces together.", "The slab's two sides differ, so its energy and stress are their means, and any pair of numbers is in the order of the terminations.", "The slab is bare and stoichiometric. A learned potential (PET-OMat) chose its cut and starting positions, from which r²SCAN relaxed it, with its middle held. A reconstruction may have been missed, and no other thickness was tried."], "structure": {"cell": {"a": 7.288, "c": 3.626}, "sites": [["Mg", "1a", 0, 0, 0], ["Rh", "3j", 0.5346, 0.4654, 0], ["Rh", "3k", 0.1937, 0.8063, 0.5], ["As", "1c", "1/3", "2/3", 0], ["As", "3k", 0.8134, 0.1866, 0.5]], "relaxed_in": "r²SCAN", "starting_structure": "a measured one from the Crystallography Open Database", "slab": {"atoms": 88, "thickness_A": 12.6, "surface_cell": {"a": 8.14, "b": 13.13, "gamma": 82.9}}}, "values": {"mean_surface_energy_J_per_m2": 1.28, "work_function_eV": [4.05, 4.77], "mean_tensile_surface_stress_averaged_over_directions_N_per_m": 1.1, "outer_atoms_move_out_from_slab_middle_A": [{"Rh": -0.22}, {"Rh": -0.37}]}, "ground_state": {"method": "r²SCAN", "program": "dft", "energy_above_hull_meV_per_atom": 24, "magnetic_order": "none"}, "notes_on_the_results": {"notes": ["Another cut of this face gives 1.23 J/m², as the mean of its two sides."]}, "run_times": {"this_property": ["The learned potential PET-OMat, first guess at the structure, which DFT may not use (11 atoms): 8 s on 4 vCPUs (AMD EPYC).", "The learned potential PET-OMat, screening and relaxations of candidate slabs, 4 runs (at most 112 atoms): from 98 s (1 face) to 5.0 min (10 faces) on 16 vCPUs (AMD EPYC), summing to 11 min.", "r²SCAN relaxation in a fixed cell, 6 runs (cell with vacuum): from 38 s (22 atoms, 50 k-points, 5 steps) to 9.7 min (88 atoms, 15 k-points, 9 steps) on 16 vCPUs (AMD EPYC), summing to 15 min.", "r²SCAN single point, 8 runs: from 37 s (22 atoms, 120 k-points, cell with vacuum) to 6.1 min (88 atoms, 35 k-points, cell with vacuum) on 16 vCPUs (AMD EPYC), summing to 14 min.", "r²SCAN single point, 3 runs (11 atoms): from 1.8 min (1,350 k-points) to 2.1 min (1,344 k-points) on 4 vCPUs (AMD EPYC), summing to 5.8 min.", "Together these used 11 vCPU-hours.", "These runs were for 6 cuts of its faces together."]}}